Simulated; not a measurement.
{"property": "migration barrier of a dopant or an impurity", "host": "In2O3", "host_structure": "bixbyite", "guest": "Sb", "defect": "interstitial Sb", "charge": 5, "unpaired_electrons": 0, "choice_of_charge": "A rough first look in r²SCAN tried the charges +5, +3, +1 and −1, and set aside −1, for which it had no lowest form that held its carriers. This one was taken as the lowest of the rest over part of the gap. It needn't be the stable one at a given Fermi level.", "definition": "The highest point of the lowest path that was found on which the guest can travel without end in at least one direction, counted from the defect's lowest form (a form is a relaxed local minimum), at a fixed charge and spin. As for diffusion in equilibrium, the path needn't pass through that form, though a guest that starts there has to get out of it first. The guest may take a host atom's site while that atom stays beside it (within 3.3 Å for the lowest form, unless the path has a lower one, and about 4.7 Å on the way, or 0.3 Å more in the larger cell). It leaves out the energy to form the defect, and any trapping at others.", "method": "Plane-wave PAW DFT in our DFT code, on the host's r²SCAN lattice, with the supercell fixed and all atoms free. Forms were relaxed from many starts and joined by climbing-image elastic bands, in r²SCAN at 420 eV, in 80 sites with one mean-value k-point. The search then went on from its low forms and hops in 320 sites with one mean-value k-point. In all it took 187 relaxations and 104 bands in r²SCAN. r²SCAN's barrier is from single points on the deciding structures, at 520 eV with 2×2×2 k-points. HSE06's adds to each of those the change from r²SCAN to HSE06 in the 80-site cell, where both relaxed the forms and the bands. HSE06 had no search of its own. The barrier has no spin polarisation. Single points at 420 eV, with the searches' k-points, then tested the lowest form and the highest saddle against r²SCAN's triplet and, if that lay under 2.5 eV above, against a start with opposite spins. Warnings about magnetism can come from those. A charged cell has a uniform background, and no correction, which would nearly cancel in a barrier. There is no zero-point, thermal, spin–orbit or added dispersion term.", "known_errors": "Against measured barriers of interstitials, r²SCAN missed 13 in covalent semiconductors, mostly silicon, by 0.11 eV on average (at worst 0.75 too low); 5 of H, Li and He in TiO₂, SnO₂ and In₂O₃ by 0.42 eV on average (at worst 1.15 too low); and 10 loosely measured ones, most in nitrides, by 0.43 eV on average (at worst 1.15 too low). HSE06 did about as well. None was of a halogen or in HfO₂, ZrO₂ or Al₂O₃, and a measured barrier can include trapping or be along a harder direction. The search can miss a lower form or path. A second one, with other random starts and twice the effort, moved 3 of 97 barriers by over 0.1 eV. VASP, on the same structures, came within 0.02 eV of 18 r²SCAN barriers of closed-shell defects in hosts with a gap, on average, and 0.11 at worst.", "doubts": ["Some of these results are doubtful; see the notes after them."], "migration_barrier_eV": {"r2SCAN": 1.81, "HSE06": 1.61}, "r2SCAN_barrier_is_for_travel": "in all three dimensions", "directions": {"about": "These are r²SCAN's as relaxed, and those by extent count from form A. Directions and planes are in the conventional cell, and stand for their equivalents, which together may span more dimensions than one path does. All but the lowest had a lighter search, and so are upper bounds.", "r2SCAN_barriers_by_extent_of_travel_eV": {"in all three dimensions": 1.81}, "if_it_never_rests_on_a_host_site": {"r2SCAN_barrier_eV": 1.79, "from_a_form_whose_r2SCAN_energy_is_eV": 0.02, "which_is": "Sb between the sites. Nearest to the guest are 6 O at 1.97 to 2.04 Å."}}, "path": {"about": "Structures and energies here are r²SCAN's as relaxed, before the final single points, and energies count from form A. A letter stands for all of a form's copies by symmetry, and a hop may be taken either way. Up to five of the lowest forms are listed, with those on the path. Other atoms than those named may lie well off their sites.", "forms": {"A": {"r2SCAN_energy_eV": 0.0, "is": "Sb 0.4 Å from a site of In, with a displaced In atom 2.8 Å from it. Nearest to the guest are 6 O at 1.95 to 2.09 Å."}, "B": {"r2SCAN_energy_eV": 0.02, "is": "Sb between the sites. Nearest to the guest are 6 O at 1.97 to 2.04 Å."}, "C": {"r2SCAN_energy_eV": 0.06, "is": "Sb between the sites, with a displaced In atom 3.1 Å from it. Nearest to the guest are 5 O at 1.91 to 2.00 Å."}, "D": {"r2SCAN_energy_eV": 0.21, "is": "Sb between the sites, with a displaced In atom 3.0 Å from it. Nearest to the guest are 6 O at 1.95 to 2.15 Å."}, "E": {"r2SCAN_energy_eV": 0.48, "is": "Sb on a site of In, with a displaced In atom 2.9 Å from it. Nearest to the guest are 6 O at 1.96 to 2.07 Å."}, "F": {"r2SCAN_energy_eV": 0.97, "is": "Sb between the sites, with a displaced In atom 3.3 Å from it. Nearest to the guest are 6 O at 1.94 to 2.08 Å."}, "G": {"r2SCAN_energy_eV": 1.69, "is": "Sb between the sites. Nearest to the guest are 6 O at 1.94 to 2.06 Å."}}, "hops": [{"hop": 1, "between": ["C", "A"], "largest_moves": "Sb by 0.9 Å and O by 0.9 Å", "r2SCAN_energies_along_it_eV": [0.06, 0.42, 0.9, 0.37, 0.0]}, {"hop": 2, "between": ["D", "C"], "largest_moves": "In by 1.1 Å and Sb by 0.5 Å", "r2SCAN_energies_along_it_eV": [0.21, 0.29, 0.47, 0.39, 0.16, 0.06]}, {"hop": 3, "between": ["F", "D"], "largest_moves": "In by 1.4 Å, Sb by 1.3 Å, In by 1.1 Å and O by 1.0 Å", "r2SCAN_energies_along_it_eV": [0.97, 1.29, 1.63, 1.68, 1.57, 1.39, 0.79, 0.29, 0.21]}, {"hop": 4, "between": ["F", "G"], "largest_moves": "In by 1.6 Å and Sb by 0.5 Å", "r2SCAN_energies_along_it_eV": [0.97, 1.15, 1.49, 1.81, 1.73, 1.69], "is_the_highest": true}], "a_sequence_of_hops_that_repeats": [1, 2, 3, 4, 4, 3, 2, 1], "at_the_highest_saddle": "Nearest to the guest are 6 O at 1.95 to 2.03 Å."}, "r2SCAN_as_relaxed_by_sites_in_the_supercell_eV": {"80": 1.77, "320": 1.81, "80, for the larger cell's form and saddle": 1.6}, "structures": {"about": "The cells are the host's r²SCAN ones. The atoms are those within 4.5 Å of the guest, in Å from it, as r²SCAN relaxed them. The saddle needn't lie beside the lowest form.", "space_group": "Ia-3 (206)", "conventional_cell_ang": [[10.157, 0.0, 0.0], [0.0, 10.157, 0.0], [0.0, 0.0, 10.157]], "supercell_ang": [[-10.157, 10.157, 10.157], [10.157, -10.157, 10.157], [10.157, 10.157, -10.157]], "lowest_form": ["Sb 0.00 0.00 0.00", "O -1.15 -1.19 -1.02", "O 1.02 -1.15 1.19", "O -1.19 1.02 1.15", "O -0.56 1.43 -1.41", "O 1.41 -0.56 -1.43", "O 1.43 1.42 0.56", "In 1.61 1.61 -1.61", "In -2.40 0.19 -2.45", "In 2.45 -2.40 -0.19", "In 0.24 -1.99 -2.78", "In -1.99 2.79 -0.24", "In 0.19 2.45 2.40", "In 2.79 0.24 1.99", "In -2.76 -2.39 -0.16", "In 0.16 -2.76 2.39", "In -2.39 0.16 2.76", "O -1.14 -3.44 0.76", "O -3.44 -0.75 1.14", "O -0.75 -1.14 3.44", "O 1.21 -3.42 -1.62", "O -3.42 1.62 -1.21", "O 1.62 1.21 3.42", "O -1.13 -0.72 -3.86", "O -0.72 3.86 1.13", "O 3.86 -1.13 0.72", "O 1.18 1.66 -3.71", "O 3.71 1.18 -1.66", "O 1.66 3.71 -1.18", "O -3.86 -1.14 -1.63", "O 1.63 -3.86 1.14", "O -1.14 1.63 3.86"], "highest_saddle": ["Sb 0.00 0.00 0.00", "O -1.45 -0.18 -1.30", "O 1.48 -0.19 1.26", "O -0.89 1.45 1.01", "O -0.99 -1.28 1.14", "O 0.89 1.46 -1.00", "O 1.07 -1.20 -1.23", "In 0.17 -2.85 -0.15", "In 0.06 0.41 2.89", "In -2.88 0.45 0.25", "In -0.05 0.43 -2.90", "In 2.89 0.45 -0.27", "In 0.01 3.34 -0.01", "O 1.22 -3.40 1.38", "O -1.24 -3.40 -1.35", "O -3.78 1.44 -1.27", "In -2.36 -2.22 -2.74", "O 3.79 1.44 1.26", "In 2.36 -2.23 2.75", "O -1.06 -0.98 -4.02", "O 1.07 -0.99 4.01", "O 1.37 1.88 3.60", "O -1.36 1.90 -3.62", "O -4.05 -0.98 1.14", "O 4.07 -0.98 -1.16", "O -1.46 1.40 3.85", "O 1.48 1.40 -3.86", "In -2.87 -2.20 2.52", "O -3.72 1.86 1.56", "In 2.92 -2.20 -2.56", "O 3.74 1.87 -1.58", "O 1.32 4.01 1.56", "O -1.31 4.01 -1.57"]}, "notes_on_the_results": {"doubts": ["In r²SCAN a form with the displaced host atom further from the guest, or the host further rearranged, lies up to 1.4 eV below the lowest compact form. It isn't the zero here, so the barrier may be too low by that much, or the defect may break up before it travels."]}, "warnings_in_any_run_including_those_set_aside": {"cutoff_below_recommended": "The cutoff of 420 eV is below the recommended 500 eV.", "neb_end_point": "The first end point is at least 0.060 eV higher than another geometry on the same side of the energy maximum, so the barrier from this end point is underestimated.", "lost_moment": "An atom or the cell lost its initial magnetic moment."}, "run_times": ["a first look at one charge, with several r²SCAN relaxations side by side, in our DFT code (81 atoms): 182 s on 16 vCPUs (AMD EPYC).", "a stretch of the search, which is many r²SCAN relaxations and elastic bands, in our DFT code, 2 runs (81 atoms): 182 to 6,107 s each on 16 vCPUs (AMD EPYC).", "r²SCAN single point, in our DFT code, 2 runs (81 atoms): 17 to 23 s each on 16 vCPUs (AMD EPYC).", "a stretch of the search, which is many r²SCAN relaxations and elastic bands, in our DFT code, 4 runs (321 atoms): 4,672 to 6,762 s each on 32 vCPUs (AMD EPYC).", "r²SCAN single point, at the higher cutoff and on the finer mesh, in our DFT code, 6 runs (321 atoms): 552 to 836 s each on 16 vCPUs (AMD EPYC).", "relaxations in r²SCAN and then in HSE06, in our DFT code, 3 runs (81 atoms): 75 to 78 s each on 16 vCPUs (AMD EPYC).", "elastic bands in r²SCAN and then in HSE06, with their ends' relaxations, in our DFT code, 3 runs (81 atoms): 314 to 348 s each on 16 vCPUs (AMD EPYC).", "HSE06 single point, in our DFT code (81 atoms): 64 s on 16 vCPUs (AMD EPYC).", "r²SCAN single points that test a closed shell against spin-polarised states, in our DFT code (321 atoms): 632 s on 32 vCPUs (AMD EPYC).", "r²SCAN and HSE06 single points that test a closed shell against spin-polarised states, in our DFT code, 2 runs (81 atoms): 323 to 357 s each on 16 vCPUs (AMD EPYC)."]}